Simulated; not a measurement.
{"formula": "CaRu2Si2", "space_group": "I4/mmm", "property": "orbital make-up of the electronic states", "method": {"name": "r²SCAN, with Löwdin's projections of the states", "program": "our DFT code", "known_error": "In our tests on 61 crystals, our DFT code and VASP agreed within 0.05 eV on a centre and 1 point on a share nine times in ten, but another choice of orbitals often changes a share by 10 to 60% of itself, and typically moves a centre by 0.1 eV, or by 0.3 for an early metal's d and 0.7 for a metal's p."}, "notes": ["Our DFT code projects the states on free atoms' orbitals, made orthogonal by Löwdin's method, and our own script averages over energy, so counts and shares are approximate.", "A shell's centre is the mean energy of the middle 80% of its filled states, over all its element's atoms, and its marks are the means around their 10% and 90% points. Its count includes its share of the bonds, so a formally empty shell has one too.", "Energies are from the Fermi level, and states are counted down to −12 eV, or −17 for Si 3p. A shell may have gaps between its marks, so its centre is a mean and needn't be a level. Weight in a distant band can pull a mark far out, and the centre too.", "Densities of states are of both spins, and are converged to about 5%, except beside narrow peaks and in dips. Those at the Fermi level are averaged over about 0.1 eV, so beside a steep edge they take in its tail.", "The rest of the states lies in shells that aren't named, such as most elements' outer s, or in no orbital, as between the atoms. Most metals' empty p shells aren't projected on, so their neighbours' counts and shares take in part of that weight.", "The empty d shell of Ca is projected on for the shares, and not for the counts.", "The d shell of Ca is wide enough to take in part of the neighbours' states, so its weight at the Fermi level can be too high."], "values": {"filled_shells": {"Ru 4d": {"electrons_per_atom": 7.7, "centre_eV": -2.38, "lower_mark_eV": -4.9, "upper_mark_eV": -0.8}, "Si 3p": {"electrons_per_atom": 2.9, "centre_eV": -3.43, "lower_mark_eV": -5.7, "upper_mark_eV": -1.3}}, "states_at_the_fermi_level_per_eV_per_atom": 0.29, "mean_states_per_eV_per_atom_in_ranges_from_the_fermi_level": {"−1.5 to 0 eV": 0.81, "−0.3 to 0 eV": 0.26, "0 to 0.3 eV": 0.38, "0 to 1.5 eV": 0.34}, "shares_at_the_fermi_level_percent": {"Ru 4d": 53, "Si 3p": 22, "Ca 3d": 13, "the rest": 12}, "states_at_the_fermi_level_per_eV_per_atom_of_its_element": {"Ca 3d": 0.18, "Ru 4d": 0.39, "Si 3p": 0.16}}, "structure": {"cell": {"a": 4.192, "c": 9.593}, "sites": [["Ca", "2a", 0, 0, 0], ["Ru", "4d", 0, 0.5, 0.25], ["Si", "4e", 0, 0, 0.3637]], "relaxed_in": "r²SCAN", "starting_structure": "a calculated one, made by putting other elements into a structure from the Materials Project or the Crystallography Open Database and relaxing it with the learned potential PET-OMat"}, "ground_state": {"method": "r²SCAN", "program": "our DFT code", "energy_above_hull_meV_per_atom": 0, "magnetic_order": "none"}, "notes_on_the_results": {"notes": ["Within 1.5 eV of the Fermi level the density of states, per eV and atom and averaged over about 0.1 eV, is highest (1.36) at −1.45 eV. It stays above half of that from −2.33 to −0.58 eV, which reaches beyond those 1.5 eV. Within 1.5 eV of the Fermi level it is lowest (0.25) at −0.15 eV."]}, "run_times": {"this_property": ["Our DFT code, r²SCAN single point with density of states, 2 runs (5 atoms, 9×9×9 k-mesh, 17×17×17 k-mesh for the density of states): 23 to 24 s each on 4 vCPUs (AMD EPYC).", "Of these, the runs added for the analysis of the shells (methods run: r²SCAN) used 92 vCPU-seconds.", "Of these, the runs added for the analysis of the Fermi level (methods run: r²SCAN) used 96 vCPU-seconds.", "A calculation may also rest on runs that weren't added for it."]}}